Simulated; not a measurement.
{"formula": "V2MoSe4S2", "space_group": "P3m1", "property": "electronic permittivity and Born charges", "method": {"name": "HSE06 perturbation theory, with the ions held, on the structure from r²SCAN+rVV10, in its magnetic order", "program": "dft", "known_error": "In our tests of HSE06 on 15 magnetic insulators, beside four in which it gave no value or didn't finish, the electronic permittivity was typically 6% from the measured one, and no crystal's mean error was much over 10%, except in two compounds of Eu, whose values were 20 and 51% too high, but no tested crystal was made of layers or chains."}, "notes": ["The indices and the reflectance, at normal incidence, hold well below the gap and above the vibrations, and the polarisability is by Clausius and Mossotti's relation. A single permittivity is a mean over directions, and the single index and the reflectance follow from the mean electronic permittivity. The principal indices are listed lowest first, and the birefringence is their spread.", "Tensors have x along a and y in the plane of a and b, and a Born tensor is that of the atom at its site's listed position, with a row for each direction of the field. An element's sites are numbered in the structure's order.", "The structure's stability wasn't tested in HSE06.", "The remaining notes are on the crystal's structure and ground state.", "r²SCAN+rVV10 can choose the wrong magnetic order, or give one to a crystal that really has none."], "caution": "Some of these results are doubtful; see the notes after them.", "structure": {"cell": {"a": 3.269, "c": 19.658}, "sites": [["V", "1a", 0, 0, 0], ["V", "1b", "1/3", "2/3", 0.33], ["Mo", "1a", 0, 0, 0.6508], ["Se", "1a", 0, 0, 0.2486], ["Se", "1a", 0, 0, 0.4112], ["Se", "1b", "1/3", "2/3", 0.0814], ["Se", "1b", "1/3", "2/3", 0.9187], ["S", "1b", "1/3", "2/3", 0.5731], ["S", "1b", "1/3", "2/3", 0.7284]], "relaxed_in": "r²SCAN+rVV10", "starting_structure": "a calculated one from the Alexandria database"}, "values": {"electronic_permittivity": 13.9, "refractive_index": 3.73, "principal_refractive_indices": [2.357, 4.257, 4.257], "birefringence": 1.901, "reflectance_below_the_gap": 0.333, "electronic_polarisability_Å3_per_formula_unit": 35.3, "electronic_permittivity_tensor": [[18.1, 0, 0], [0, 18.1, 0], [0, 0, 5.55]], "born_charges_e": [{"site": "V1", "mean": -0.03, "tensor": [[-0.11, 0, 0], [0, -0.11, 0], [0, 0, 0.12]]}, {"site": "V2", "mean": -0.05, "tensor": [[-0.11, 0, 0], [0, -0.11, 0], [0, 0, 0.08]]}, {"site": "Mo", "mean": -0.79, "tensor": [[-0.92, 0, 0], [0, -0.92, 0], [0, 0, -0.54]]}, {"site": "Se1", "mean": 0.03, "tensor": [[0.06, 0, 0], [0, 0.06, 0], [0, 0, -0.03]]}, {"site": "Se2", "mean": 0.03, "tensor": [[0.07, 0, 0], [0, 0.07, 0], [0, 0, -0.06]]}, {"site": "Se3", "mean": 0.02, "tensor": [[0.05, 0, 0], [0, 0.05, 0], [0, 0, -0.05]]}, {"site": "Se4", "mean": 0.01, "tensor": [[0.05, 0, 0], [0, 0.05, 0], [0, 0, -0.06]]}, {"site": "S1", "mean": 0.4, "tensor": [[0.45, 0, 0], [0, 0.45, 0], [0, 0, 0.3]]}, {"site": "S2", "mean": 0.39, "tensor": [[0.46, 0, 0], [0, 0.46, 0], [0, 0, 0.25]]}]}, "ground_state": {"method": "r²SCAN+rVV10", "program": "dft", "energy_above_hull_meV_per_atom": 35, "magnetic_order": "ferrimagnetic", "kind_of_order_is_decided_in_this_method": false}, "notes_on_the_results": {"notes": ["Those differ slightly, which adds to the error of any difference between the runs, and can by itself fail a check.", "The field's first k-mesh was too coarse, so HSE06's response is from a finer one.", "Where the gap without exact exchange is narrow or closed, as it is here, HSE06's electronic permittivity can be far off.", "The remaining notes are on the crystal's structure and ground state.", "The magnetic order is undecided, since the lowest states are too close to rank with confidence. Its opposed V moments are equal, as in an antiferromagnet, and it counts as ferrimagnetic only because no symmetry relates their sites.", "The gap depends on the order: in r²SCAN+rVV10 and on the same k-points, another state, with a net moment of 2.0 μB per formula unit, has a gap that is 0.07 eV narrower.", "Calculated moments can open a gap as narrow as this crystal's in one that is really a metal, as r²SCAN's do in TaSe₂, though a real gap may also be wider."]}, "run_times": {"this_property": ["HSE06 single point (9 atoms, 98 k-points, spin-polarised): 61 s on 16 vCPUs (AMD EPYC).", "HSE06 DFPT permittivity and Born charges with their ground state (9 atoms, 98 k-points, spin-polarised): 23 min on 32 vCPUs (AMD EPYC).", "PBEsol+U single point, 6 runs (9 atoms, spin-polarised): from 5 s (36 k-points, light settings) to 20 s (288 k-points) on 4 vCPUs (AMD EPYC), summing to 77 s.", "PBEsol+U search for the lowest filling of the orbitals (9 atoms, 25 k-points, spin-polarised, light settings): 33 s on 4 vCPUs (AMD EPYC).", "PBEsol+U single point with band energies (9 atoms, 288 k-points, bands at 105 k-points, spin-polarised): 19 s on 16 vCPUs (AMD EPYC).", "PBEsol+U single point with band energies (9 atoms, 288 k-points, bands at 13 k-points, spin-polarised): 27 s on 4 vCPUs (AMD EPYC).", "HSE06 DFPT permittivity and Born charges with their ground state (9 atoms, 225 k-points, further k-points of its own for the field's response, spin-polarised): 38 min on 32 vCPUs (AMD EPYC).", "Together these used 33 vCPU-hours."]}}